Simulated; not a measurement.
{"formula": "Pd8PtIn2", "space_group": "C2/m", "property": "Bader charges", "method": {"name": "r²SCAN, with Bader's analysis of the density", "program": "our DFT code", "known_error": "In our tests on over 100 crystals, our DFT code's and VASP's mean charges of an element differed by 0.01 e in the median, and by about 0.3 e at most, in perchlorates, where our DFT code's match a calculation with all the electrons."}, "notes": ["Sites are numbered by element in the order of the structure's list, and are given only where an element's atoms differ by 0.05 e or more.", "A Bader charge is not an oxidation state: in a salt it's usually smaller, and in an alloy it also counts how the atoms share the space.", "Our own script averages the atoms' charges, and gives any maximum of the density on a bond between two like atoms of a non-metal or metalloid to those atoms.", "Electrons between the atoms, as in an electride, count as an atom's unless the density has a maximum there.", "The values leave out spin–orbit coupling."], "structure": {"cell": {"a": 14.145, "b": 4.053, "c": 6.34, "beta": 107.4}, "sites": [["Pd", "4i", 0.0937, 0, 0.4514], ["Pd", "4i", 0.1752, 0, 0.9103], ["Pd", "4i", 0.3582, 0, 0.8097], ["Pd", "4i", 0.4603, 0, 0.2695], ["Pt", "2a", 0, 0, 0], ["In", "4i", 0.2803, 0, 0.343]], "relaxed_in": "r²SCAN", "starting_structure": "a calculated one from the Alexandria database"}, "values": {"mean_charges_e": {"Pd": -0.17, "Pt": -0.27, "In": 0.81}, "charges_of_unlike_sites_e": {"Pd1": -0.21, "Pd2": -0.2, "Pd3": -0.2, "Pd4": -0.07}, "mean_basin_volumes_Å3": {"Pd": 15.8, "Pt": 17.6, "In": 14.6}}, "ground_state": {"method": "r²SCAN", "program": "our DFT code", "energy_above_hull_meV_per_atom": 50, "magnetic_order": "none"}, "run_times": {"this_property": ["Our DFT code, r²SCAN single point with Bader charges (11 atoms, 560 k-points): 20 s on 16 vCPUs (AMD EPYC)."]}}